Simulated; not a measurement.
{"formula": "Cs2In2(Te4O10)(TeO3)2", "space_group": "P-1", "property": "a calculation that gave no result", "of": "relaxed structure and ground state", "method": {"name": "HSE06", "program": "VASP 6.6.1", "in_general": "The crystal is relaxed with density functional theory in VASP, a plane-wave PAW code, using HSE06, a hybrid functional with a quarter of exact exchange at short range, with spin. DFT starts from a learned potential's guess (PET-MAD or PET-OMat) where that lies near the starting structure, and from the starting structure too where the guess goes far. A few collinear magnetic orders are tried wherever a moment survives, and the relaxation keeps the starting symmetry unless such an order lowers it. All this is at 0 K, for perfectly ordered crystals, without zero-point energy, spin–orbit coupling, a Hubbard U or long-range dispersion forces. VASP gives the energies, forces and stresses, and our own optimiser moves the atoms and the cell, with the stress corrected for the finite cutoff."}, "notes": ["Its times may leave out other runs that it had begun."], "structure": {"relaxed_in": null, "starting_structure": "a measured one from the Crystallography Open Database", "before_relaxation": {"space_group": "P-1", "cell": {"a": 5.808, "b": 7.746, "c": 11.288, "alpha": 79.55, "beta": 89.42, "gamma": 69.38}, "sites": [["Cs", "2i", 0.1813, 0.61, 0.3391], ["In", "1a", 0, 0, 0], ["In", "1f", 0.5, 0, 0.5], ["Te", "2i", 0.0766, 0.8259, 0.6523], ["Te", "2i", 0.2215, 0.5085, 0.9205], ["Te", "2i", 0.4861, 0.0241, 0.1659], ["O", "2i", 0.1107, 0.465, 0.1026], ["O", "2i", 0.1648, 0.2218, 0.4293], ["O", "2i", 0.184, 0.7561, 0.9228], ["O", "2i", 0.2338, 0.5731, 0.7342], ["O", "2i", 0.2395, 0.1287, 0.9023], ["O", "2i", 0.2743, 0.8955, 0.1481], ["O", "2i", 0.2936, 0.8137, 0.5306], ["O", "2i", 0.4068, 0.0767, 0.6727]]}}, "notes_on_the_results": {"notes": ["The electrons did not reach self-consistency."]}, "run_times": {"this_calculation": ["The learned potential PET-MAD, first guess at the structure, which DFT may not use (26 atoms): 19 s on 4 vCPUs (Intel Xeon).", "VASP, r²SCAN single point, 2 runs (26 atoms): 5.7 min (12 k-points, spin-polarised, light settings) and 9.4 min (48 k-points) on 16 vCPUs (AMD EPYC).", "The learned potential PET-OMat, finite-difference Hessian to precondition DFT's relaxation, 2 runs (26 atoms): 15 to 21 s each on 4 vCPUs.", "VASP, r²SCAN relaxation (26 atoms, 12 k-points, 7 steps): 20 min on 16 vCPUs (AMD EPYC).", "VASP, HSE06 relaxation, with its SCF unconverged (26 atoms, 6 k-points): 9.6 h on 32 vCPUs (AMD EPYC).", "VASP, check of an input that wasn't run, unfinished: 2 s on 32 vCPUs (AMD EPYC).", "Together these used 315 vCPU-hours."]}}